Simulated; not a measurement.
{"formula": "IrV3O9", "space_group": "C2/c", "property": "dielectric response", "method": {"name": "r²SCAN+U (U = 1 eV on V) perturbation theory, at 0 K", "program": "dft", "known_error": "In our tests against measurements, in r²SCAN without a U, electronic permittivities over 5, in transition metals' compounds, were typically 16% too high (12 crystals), and static ones under 20 in those compounds were 13% off (10, mostly measured at room temperature)."}, "notes": ["In our tests on crystals that have gaps under 1.5 eV and no Pb or Bi, the electronic permittivity was up to 40% off.", "The indices and the reflectance, at normal incidence, hold well below the gap and above the vibrations, and the polarisability is by Clausius and Mossotti's relation. A single permittivity is a mean over directions, and the single index and the reflectance follow from the mean electronic permittivity. The principal indices are listed lowest first, and the birefringence is their spread.", "Tensors have x along a and y in the plane of a and b, and a Born tensor is that of the atom at its site's listed position, with a row for each direction of the field. An element's sites are numbered in the structure's order.", "The listed frequencies are harmonic, at Γ and transverse, with each degenerate set given once. Stability away from Γ wasn't calculated.", "The values leave out spin–orbit coupling.", "The remaining notes are on the crystal's structure and ground state.", "In our tests on oxides, the gap in r²SCAN with a U missed measured ones by 0.5 eV on average, and was about as often too wide as too narrow."], "caution": "Some of these results are doubtful; see the notes after them.", "structure": {"cell": {"a": 14.066, "b": 6.984, "c": 10.05, "beta": 125.99}, "sites": [["Ir", "4c", 0.25, 0.25, 0], ["V", "4e", 0, 0.4751, 0.25], ["V", "8f", 0.1223, 0.1002, 0.1815], ["O", "4a", 0, 0, 0], ["O", "8f", 0.0734, 0.3271, 0.1958], ["O", "8f", 0.1023, 0.3916, 0.9099], ["O", "8f", 0.1619, 0.0391, 0.8421], ["O", "8f", 0.2319, 0.1254, 0.1618]], "relaxed_in": "r²SCAN+U (U = 1 eV on V)", "starting_structure": "a calculated one from the Alexandria database"}, "values": {"static_permittivity": 11.6, "electronic_permittivity": 7.47, "ionic_permittivity": 4.11, "refractive_index": 2.73, "principal_refractive_indices": [2.647, 2.76, 2.788], "birefringence": 0.141, "reflectance_below_the_gap": 0.215, "electronic_polarisability_Å3_per_formula_unit": 32.6, "static_permittivity_tensor": [[10.6, 0, -0.1], [0, 12.8, 0], [-0.1, 0, 11.3]], "electronic_permittivity_tensor": [[7.13, 0, 0.28], [0, 7.62, 0], [0.28, 0, 7.65]], "born_charges_e": [{"site": "Ir", "mean": 1.74, "tensor": [[1.83, -0.32, 0.42], [0.84, 1.69, -0.01], [-1.12, -0.25, 1.71]]}, {"site": "V1", "mean": 5.46, "tensor": [[5.72, 0, 0.99], [0, 6.06, 0], [-0.29, 0, 4.6]]}, {"site": "V2", "mean": 5.43, "tensor": [[5.26, -0.91, 0.67], [0.49, 5.48, 0.11], [-0.63, 0.68, 5.57]]}, {"site": "O1", "mean": -2.78, "tensor": [[-1.45, -1.06, -2.45], [-0.57, -1.5, -1.96], [-2.19, -2.61, -5.38]]}, {"site": "O2", "mean": -2.81, "tensor": [[-3.1, 3.1, 0.78], [3.43, -4.74, -0.82], [0.64, -0.71, -0.59]]}, {"site": "O3", "mean": -1.68, "tensor": [[-1.07, 0.95, -1.55], [0.02, -1.64, 1.54], [-0.41, 1.63, -2.34]]}, {"site": "O4", "mean": -1.61, "tensor": [[-0.71, 0.4, 0.41], [0.68, -1.58, -1.65], [0.71, -1.32, -2.55]]}, {"site": "O5", "mean": -1.54, "tensor": [[-3.42, -0.33, 0.2], [-1.28, -0.65, -0.24], [1.49, -0.26, -0.54]]}], "infrared_active_frequencies_cm-1": [42, 82, 92, 106, 125, 138, 153, 154, 167, 187, 187, 220, 229, 239, 240, 263, 275, 289, 307, 314, 321, 339, 343, 359, 378, 380, 392, 419, 432, 438, 493, 543, 679, 737, 796, 811, 865, 869, 871, 910, 919, 922], "permittivity_that_each_adds": [0.0, 0.09, 0.03, 0.01, 0.05, 0.03, 0.02, 0.01, 0.04, 0.08, 0.02, 0.01, 0.03, 0.08, 0.0, 0.1, 0.11, 0.11, 0.06, 0.0, 0.02, 0.06, 0.09, 0.14, 0.03, 0.01, 0.02, 0.01, 0.03, 0.0, 0.02, 0.0, 0.51, 0.74, 0.67, 0.1, 0.44, 0.06, 0.17, 0.03, 0.06, 0.01], "other_optical_frequencies_cm-1": [72, 108, 146, 153, 160, 171, 189, 195, 222, 247, 266, 278, 279, 289, 303, 317, 341, 382, 398, 413, 435, 471, 488, 514, 564, 771, 851, 917, 923, 935, 949, 954, 966], "highest_polar_longitudinal_frequency_cm-1": 976}, "ground_state": {"method": "r²SCAN+U", "program": "dft", "energy_above_hull_meV_per_atom": 17, "magnetic_order": "none"}, "notes_on_the_results": {"notes": ["The k-mesh may be coarse for the vibrations. It wasn't refined further, since a small error in their forces would change the static permittivity by under 4%.", "The least direct gap is only 0.86 eV in r²SCAN+U, whose gaps are usually too narrow, so the electronic permittivity and the figures that grow with it may be too large. In our tests r²SCAN's ε∞ was 7% above measurement in GaAs, but 29% in Cu₂O, whose band edge has d states.", "Of the 4.11 that the ions add to the mean permittivity, 0.74 comes from the vibration at 737 cm⁻¹ (kinetic energy 82% O and 18% V), 0.67 from that at 796 cm⁻¹ (76% O and 24% V) and 0.51 from that at 679 cm⁻¹ (84% O and 16% V). The lowest vibration that adds 0.1 or more is at 263 cm⁻¹ (68% O and 22% V), and adds 0.10. The polar vibrations' mean frequency, weighted by what each adds and taken over inverse squares, is 371 cm⁻¹. That leaves out those under 92 cm⁻¹, which together add only 0.09.", "The lowest optical vibration's kinetic energy is 63% O, 27% Ir and 10% V, and the highest one's 77% O and 23% V.", "The structure's symmetry forbids piezoelectricity."]}, "run_times": {"this_property": ["r²SCAN+U DFPT Γ-point phonons, permittivity and Born charges with their ground state (26 atoms, 60 k-points, 96-point k-mesh for the field's response in a reduced basis): 10 min on one H100 GPU."]}}